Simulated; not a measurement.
{"formula": "Tl3Ba2PaO6", "space_group": "C2/m", "property": "refractive index and optical absorption", "method": {"name": "r²SCAN by independent particles, moved to HSE06's gap, without excitons, local fields, phonons or spin–orbit coupling", "program": "dft", "known_error": "In our tests on 54 crystals with direct gaps over 1.2 eV, it missed the refractive index measured below the gap by 3% on average, while Abbe numbers were about a quarter too high, and absorption near the edge was often only half the measured."}, "notes": ["The onsets share the error of HSE06's gap. In our three tests on gaps that end in an empty f level, HSE06 without spin–orbit coupling lay 0 to 1.1 eV above the measured optical gap.", "Coordinates of k are in the reciprocal axes of the conventional cell.", "The remaining notes are on the crystal's structure and ground state.", "Few compounds of Pa have been made, so a missing competing phase is likelier than usual.", "Where empty 5f levels set the gap, that in r²SCAN can be far narrower than a hybrid functional's, and we haven't tested it against measurement.", "With spin–orbit coupling a gap in r²SCAN is usually too narrow, so it needn't be nearer the real one than the gap without."], "caution": "Some of these results are doubtful; see the notes after them.", "structure": {"cell": {"a": 6.706, "b": 11.63, "c": 6.599, "beta": 108.78}, "sites": [["Tl", "2a", 0, 0, 0], ["Tl", "4g", 0, 0.3473, 0], ["Ba", "4h", 0, 0.1694, 0.5], ["Pa", "2d", 0, 0.5, 0.5], ["O", "4i", 0.2965, 0, 0.7211], ["O", "8j", 0.2012, 0.3651, 0.6761]], "relaxed_in": "r²SCAN", "starting_structure": "a calculated one from the Alexandria database"}, "values": {"refractive_index_at_long_wavelengths": 2.28, "electronic_permittivity": 5.18, "refractive_index_at_589_nm": 2.41, "refractive_index_at_589_nm_by_polarisation": {"at 6° from c": 2.39, "nearly perpendicular to the bc plane": 2.41, "along b": 2.43}, "birefringence_at_long_wavelengths": 0.023, "birefringence_at_589_nm": 0.034, "abbe_number": 11, "onset_of_direct_absorption_at_1_per_μm_eV": 3.07, "onset_above_band_gap_eV": 0.21, "onset_of_direct_absorption_at_10_per_μm_eV": 3.3, "direct_absorption_at_589_nm_per_μm": 0, "efficiency_of_an_ideal_solar_cell_0.5_μm_thick_by_direct_absorption_percent": 3.5}, "ground_state": {"method": "r²SCAN", "program": "dft", "energy_above_hull_meV_per_atom": 68, "magnetic_order": "none"}, "notes_on_the_results": {"notes": ["Every transition is moved up by 0.57 eV, which makes the least direct gap 3.06 eV, as in HSE06. The band gap in HSE06 is 2.86 eV, and without phonons nothing is absorbed between the two.", "The transition across r²SCAN's least direct gap, at the zone-boundary point k = (0, 1, 0.5), is allowed: its Kane energy 2|p|²/m is 1.14 eV, as a mean over polarisations.", "Some polarisation reaches 1 per μm at 3.06 eV, and at 3.19 eV all of them do, a spread of 0.12 eV. The first polarisation lies along a and the last at 5° from c, 76° apart.", "Up to 10 eV, the mean ε₂, smoothed by 0.1 eV, has peaks of 3.9 at 4.0 eV and 6.8 at 6.1 eV.", "Sunlight (AM1.5G) offers 2.6 mA/cm² above the band gap of 2.86 eV, of which a film 500 nm thick on a mirror, with no reflection at its front, absorbs 1.5 by direct transitions. With only the radiative loss of a perfect absorber with that gap, a film's efficiency would be 3.5%.", "If p, d or f levels of Tl and Pa form a band edge, spin–orbit coupling mixes them, which can shrink the spread between polarisations. r²SCAN misplaces the f levels of Pa, so the transitions from or to them are unreliable.", "Spin–orbit coupling, which is left out, narrows the least direct gap by 0.16 eV, and may move the onsets by as much."]}, "run_times": {"this_property": ["HSE06 single point with band energies (12 atoms, 36 k-points, bands at 4 k-points): 66 s on 16 vCPUs (Intel Xeon).", "r²SCAN single point with independent-particle optics (12 atoms, 80 k-points, 124 bands, k·p interpolation between the k-points): 41 s on 4 vCPUs (AMD EPYC).", "r²SCAN single point with independent-particle optics (12 atoms, 80 k-points, 1 k-point for the optics, 42 empty bands): 18 s on 4 vCPUs (AMD EPYC).", "Together these used 22 vCPU-minutes."]}}